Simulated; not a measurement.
{"formula": "SrLaCuRuO6", "space_group": "Pc", "property": "altermagnetism and spin splitting", "method": {"name": "r²SCAN+U (U = 3 eV on Cu)", "program": "dft", "known_error": "Its classing of a given order agreed with a second analysis for all 137 antiferromagnets in our tests, so it is as sure as the calculated order and structure."}, "notes": ["These values belong to the calculated collinear order, which may well not be the real one, and another order would have others.", "In the calculated order, spins are opposed in all of the Cu–Ru pairs at 3.80 Å and in none at 3.83 Å. The real crystal's pattern can be another.", "The remaining notes are on the crystal's structure and ground state.", "r²SCAN+U can choose the wrong magnetic order, or give one to a crystal that really has none.", "Where Cu is beyond divalent, the gap and the moments can be false: r²SCAN with a U gave both to LaCuO₃, whose films are paramagnetic metals (Wang et al., arXiv:2504.07369, 2025)."], "caution": "The crystal's structure or ground state is in some doubt; see the notes after the results.", "structure": {"cell": {"a": 5.672, "b": 5.702, "c": 9.47, "beta": 126.37}, "sites": [["Sr", "2a", 0, 0.2172, 0], ["La", "2a", 0.4914, 0.2923, 0.5004], ["Cu", "2a", 0.7481, 0.2441, 0.251], ["Ru", "2a", 0.2471, 0.247, 0.7492], ["O", "2a", 0.0146, 0.4583, 0.7841], ["O", "2a", 0.0924, 0.0294, 0.291], ["O", "2a", 0.4174, 0.4849, 0.2123], ["O", "2a", 0.4811, 0.0485, 0.7087], ["O", "2a", 0.5624, 0.2682, 1.001], ["O", "2a", 0.9135, 0.2342, 0.4987]], "relaxed_in": "r²SCAN+U (U = 3 eV on Cu)", "starting_structure": "a calculated one from the Materials Project"}, "values": {"is_altermagnet": false, "largest_spin_moment_within_a_sphere_μB": 1.54, "best_other_order_less_best_altermagnet_meV_per_magnetic_atom": -1.9}, "ground_state": {"method": "r²SCAN+U", "program": "dft", "energy_above_hull_meV_per_atom": 0, "magnetic_order": "antiferromagnetic"}, "notes_on_the_results": {"notes": ["It isn't an altermagnet, since a translation takes one spin's atoms to the other's, which makes the two spins' bands the same at every k-point. Of the orders that were searched, the best altermagnet lies 1.9 meV per Cu or Ru atom higher. That compares the best order of each sort on the structure and k-points of the search's rougher runs, and so leaves out what each gains by relaxing.", "The remaining notes are on the crystal's structure and ground state.", "The crystal has moments on Ru, which has no U, and in our tests on such compounds the gap in r²SCAN+U was typically a third of HSE06's.", "The ground state leaves out spin–orbit coupling, which is strong on Ru, and can change or remove the moments, and with them the order and any gap."]}}